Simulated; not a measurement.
{"formula": "V2Ni5Ir2", "space_group": "P-1", "property": "orbital make-up of the electronic states", "method": {"name": "r²SCAN, with Löwdin's projections of the states", "program": "our DFT code", "known_error": "In our tests on 61 crystals, our DFT code and VASP agreed within 0.05 eV on a centre and 1 point on a share nine times in ten, but another choice of orbitals often changes a share by 10 to 60% of itself, and typically moves a centre by 0.1 eV, or by 0.3 for an early metal's d and 0.7 for a metal's p."}, "notes": ["Our DFT code projects the states on free atoms' orbitals, made orthogonal by Löwdin's method, and our own script averages over energy, so counts and shares are approximate.", "A shell's centre is the mean energy of the middle 80% of its filled states, over all its element's atoms, and its marks are the means around their 10% and 90% points. Its count includes its share of the bonds, so a formally empty shell has one too.", "Energies are from the Fermi level, and states are counted down to −12 eV, or −17 for V 3d. A shell may have gaps between its marks, so its centre is a mean and needn't be a level. Weight in a distant band can pull a mark far out, and the centre too.", "Densities of states are of both spins, and are converged to about 5%, except beside narrow peaks and in dips. Those at the Fermi level are averaged over about 0.1 eV, so beside a steep edge they take in its tail.", "The rest of the states lies in shells that aren't named, such as most elements' outer s, or in no orbital, as between the atoms. Most metals' empty p shells aren't projected on, so their neighbours' counts and shares take in part of that weight.", "These states are calculated without spin–orbit coupling, which would split Ir 5d."], "structure": {"cell": {"a": 4.437, "b": 4.445, "c": 5.693, "alpha": 75.53, "beta": 83.08, "gamma": 81.12}, "sites": [["V", "2i", 0.1212, 0.5628, 0.7595], ["Ni", "1a", 0, 0, 0], ["Ni", "2i", 0.2277, 0.1029, 0.5565], ["Ni", "2i", 0.4327, 0.2175, 0.1098], ["Ir", "2i", 0.3189, 0.6709, 0.3223]], "relaxed_in": "r²SCAN", "starting_structure": "a calculated one from the Alexandria database"}, "values": {"filled_shells": {"V 3d": {"electrons_per_atom": 3.9, "centre_eV": -2.4, "lower_mark_eV": -5.2, "upper_mark_eV": -0.4}, "Ni 3d": {"electrons_per_atom": 8.8, "centre_eV": -2.05, "lower_mark_eV": -4.2, "upper_mark_eV": -0.6}, "Ir 5d": {"electrons_per_atom": 8.0, "centre_eV": -3.83, "lower_mark_eV": -5.6, "upper_mark_eV": -0.9}}, "states_at_the_fermi_level_per_eV_per_atom": 1.0, "mean_states_per_eV_per_atom_in_ranges_from_the_fermi_level": {"−1.5 to 0 eV": 1.55, "−0.3 to 0 eV": 1.23, "0 to 0.3 eV": 0.9, "0 to 1.5 eV": 0.92}, "shares_at_the_fermi_level_percent": {"Ni 3d": 52, "V 3d": 22, "Ir 5d": 16, "the rest": 9}, "states_at_the_fermi_level_per_eV_per_atom_of_its_element": {"V 3d": 1.0, "Ni 3d": 0.94, "Ir 5d": 0.73}}, "ground_state": {"method": "r²SCAN", "program": "our DFT code", "energy_above_hull_meV_per_atom": 83, "magnetic_order": "none"}, "notes_on_the_results": {"notes": ["Within 1.5 eV of the Fermi level the density of states, per eV and atom and averaged over about 0.1 eV, is highest (2.09) at the lower end of that range. Within 1.5 eV of the Fermi level it is lowest (0.72) at +0.40 eV."]}, "run_times": {"this_property": ["Our DFT code, r²SCAN single point with density of states (9 atoms, 448 k-points, 2,700-point k-mesh for the density of states): 2.3 min on 16 vCPUs (Intel Xeon)."]}}